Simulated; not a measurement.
{"formula": "SrAu2Sb2", "space_group": "P2_1/m", "property": "orbital make-up of the electronic states", "method": {"name": "r²SCAN+rVV10, with Löwdin's projections of the states", "program": "our DFT code", "known_error": "In our tests on 61 crystals, our DFT code and VASP agreed within 0.05 eV on a centre and 1 point on a share nine times in ten, but another choice of orbitals often changes a share by 10 to 60% of itself, and typically moves a centre by 0.1 eV, or by 0.3 for an early metal's d and 0.7 for a metal's p."}, "notes": ["Our DFT code projects the states on free atoms' orbitals, made orthogonal by Löwdin's method, and our own script averages over energy, so counts and shares are approximate.", "A shell's centre is the mean energy of the middle 80% of its filled states, over all its element's atoms, and its marks are the means around their 10% and 90% points. Its count includes its share of the bonds, so a formally empty shell has one too.", "Energies are from the Fermi level, and states are counted down to −12 eV, or −17 for Sb 5s and Sb 5p. A shell may have gaps between its marks, so its centre is a mean and needn't be a level. Weight in a distant band can pull a mark far out, and the centre too.", "Densities of states are of both spins, and are converged to about 5%, except beside narrow peaks and in dips. Those at the Fermi level are averaged over about 0.1 eV, so beside a steep edge they take in its tail.", "The rest of the states lies in shells that aren't named, such as most elements' outer s, or in no orbital, as between the atoms. Most metals' empty p shells aren't projected on, so their neighbours' counts and shares take in part of that weight.", "The empty d shell of Sr is projected on for the shares, and not for the counts.", "The d shell of Sr is wide enough to take in part of the neighbours' states, so its weight at the Fermi level can be too high.", "These states are calculated without spin–orbit coupling, which would split Au 5d and Sb 5p."], "structure": {"cell": {"a": 4.868, "b": 4.617, "c": 11.288, "beta": 91.14}, "sites": [["Sr", "2e", 0.2184, 0.25, 0.2408], ["Au", "2e", 0.2389, 0.25, 0.6419], ["Au", "2e", 0.8226, 0.25, 0.003], ["Sb", "2e", 0.3219, 0.25, 0.8749], ["Sb", "2e", 0.7444, 0.25, 0.5037]], "relaxed_in": "r²SCAN+rVV10", "starting_structure": "a calculated one, made by putting other elements into a structure from the Materials Project or the Crystallography Open Database and relaxing it with the learned potential PET-OMat"}, "values": {"filled_shells": {"Au 5d": {"electrons_per_atom": 9.7, "centre_eV": -5.06, "lower_mark_eV": -6.2, "upper_mark_eV": -3.3}, "Sb 5s": {"electrons_per_atom": 1.8, "centre_eV": -9.63, "lower_mark_eV": -11.5, "upper_mark_eV": -3.1}, "Sb 5p": {"electrons_per_atom": 3.9, "centre_eV": -3.45, "lower_mark_eV": -6.6, "upper_mark_eV": -0.7}}, "states_at_the_fermi_level_per_eV_per_atom": 0.26, "mean_states_per_eV_per_atom_in_ranges_from_the_fermi_level": {"−1.5 to 0 eV": 0.4, "−0.3 to 0 eV": 0.28, "0 to 0.3 eV": 0.24, "0 to 1.5 eV": 0.25}, "shares_at_the_fermi_level_percent": {"Sb 5p": 59, "Au 5d": 14, "Sr 4d": 13, "Sb 5s": 4, "the rest": 10}, "states_at_the_fermi_level_per_eV_per_atom_of_its_element": {"Sr 4d": 0.18, "Au 5d": 0.089, "Sb 5s": 0.029, "Sb 5p": 0.39}}, "ground_state": {"method": "r²SCAN+rVV10", "program": "our DFT code", "energy_above_hull_meV_per_atom": 43, "magnetic_order": "none"}, "notes_on_the_results": {"notes": ["Within 1.5 eV of the Fermi level the density of states, per eV and atom and averaged over about 0.1 eV, is highest (0.61) at the upper end of that range. Within 1.5 eV of the Fermi level it is lowest (0.16) at +0.85 eV."]}, "run_times": {"this_property": ["Our DFT code, r²SCAN+rVV10 single point with density of states, 2 runs (10 atoms, 224 k-points, 1,176-point k-mesh for the density of states): 51 to 52 s each on 16 vCPUs (AMD EPYC).", "Of these, the runs added for the analysis of the shells (methods run: r²SCAN+rVV10) used 14 vCPU-minutes.", "Of these, the runs added for the analysis of the Fermi level (methods run: r²SCAN+rVV10) used 14 vCPU-minutes.", "A calculation may also rest on runs that weren't added for it."]}}